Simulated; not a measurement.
{"formula": "Ga(IO3)3", "space_group": "P6_3", "property": "dielectric response", "method": {"name": "r²SCAN perturbation theory, at 0 K", "program": "dft", "known_error": "In our tests against measurements, in r²SCAN, electronic permittivities of main-group and closed-shell compounds were typically 4% too high (65 crystals), and static ones under 20 were 4% off (85, mostly measured at room temperature)."}, "notes": ["The indices and the reflectance, at normal incidence, hold well below the gap and above the vibrations, and the polarisability is by Clausius and Mossotti's relation. A single permittivity is a mean over directions, and the single index and the reflectance follow from the mean electronic permittivity. The principal indices are listed lowest first, and the birefringence is their spread.", "Tensors have x along a and y in the plane of a and b, and a Born tensor is that of the atom at its site's listed position, with a row for each direction of the field. An element's sites are numbered in the structure's order.", "The listed frequencies are harmonic, at Γ and transverse, with each degenerate set given once. Stability away from Γ wasn't calculated.", "The static permittivity is for a cell that keeps its shape, so it leaves out any part from a piezoelectric strain.", "The values leave out spin–orbit coupling.", "The remaining notes are on the crystal's structure and ground state.", "The gap in r²SCAN is typically 20 to 30% too narrow, by our tests."], "structure": {"cell": {"a": 9.128, "c": 5.308}, "sites": [["Ga", "2b", "1/3", "2/3", 0], ["I", "6c", 0.0226, 0.3364, 0.642], ["O", "6c", 0.0482, 0.2207, 0.8928], ["O", "6c", 0.127, 0.5498, 0.7894], ["O", "6c", 0.1915, 0.7128, 0.2283]], "relaxed_in": "r²SCAN", "starting_structure": "a measured one from the Crystallography Open Database"}, "values": {"static_permittivity": 8.09, "electronic_permittivity": 3.84, "ionic_permittivity": 4.25, "refractive_index": 1.96, "principal_refractive_indices": [1.89, 1.993, 1.993], "birefringence": 0.103, "reflectance_below_the_gap": 0.105, "electronic_polarisability_Å3_per_formula_unit": 22.2, "static_permittivity_tensor": [[8.78, 0, 0], [0, 8.78, 0], [0, 0, 6.69]], "electronic_permittivity_tensor": [[3.97, 0, 0], [0, 3.97, 0], [0, 0, 3.57]], "born_charges_e": [{"site": "Ga", "mean": 3.78, "tensor": [[4.08, -0.78, 0], [0.78, 4.08, 0], [0, 0, 3.17]]}, {"site": "I", "mean": 3.84, "tensor": [[3.88, 0.32, 0.7], [-0.01, 4.15, 0.41], [0.6, 0.71, 3.49]]}, {"site": "O1", "mean": -1.51, "tensor": [[-1.84, 0.2, -1.15], [-0.02, -1.05, 0.53], [-0.54, 0.16, -1.64]]}, {"site": "O2", "mean": -1.85, "tensor": [[-1.38, -0.31, -0.28], [-0.09, -2.57, -1.23], [0.03, -0.81, -1.6]]}, {"site": "O3", "mean": -1.74, "tensor": [[-2.65, -0.16, 0.06], [-0.34, -1.26, -0.29], [0.52, -0.1, -1.31]]}], "infrared_active_frequencies_cm-1": [70, 73, 118, 124, 137, 168, 202, 212, 228, 240, 259, 272, 313, 327, 405, 408, 463, 471, 694, 710, 746, 801, 811, 825], "permittivity_that_each_adds": [0.09, 0.0, 0.02, 0.08, 0.07, 0.24, 0.1, 0.04, 0.82, 0.09, 0.74, 0.0, 0.51, 0.14, 0.21, 0.0, 0.2, 0.16, 0.44, 0.07, 0.15, 0.03, 0.04, 0.03], "other_optical_frequencies_cm-1": [73, 81, 90, 104, 126, 153, 165, 167, 201, 214, 219, 235, 256, 261, 344, 352, 394, 403, 467, 486, 666, 724, 731, 822, 830, 833], "highest_polar_longitudinal_frequency_cm-1": 843}, "ground_state": {"method": "r²SCAN", "program": "dft", "energy_above_hull_meV_per_atom": 0, "magnetic_order": "none"}, "notes_on_the_results": {"notes": ["Of the 4.25 that the ions add to the mean permittivity, 0.82 comes from the vibration at 228 cm⁻¹ (kinetic energy 84% O and 12% I), 0.74 from that at 259 cm⁻¹ (55% O and 37% Ga) and 0.51 from that at 313 cm⁻¹ (85% O and 14% I). The lowest vibration that adds 0.1 or more is at 168 cm⁻¹ (80% O and 16% I), and adds 0.24. The polar vibrations' mean frequency, weighted by what each adds and taken over inverse squares, is 261 cm⁻¹. That leaves out those under 118 cm⁻¹, which together add only 0.09.", "The lowest optical vibration's kinetic energy is 69% I and 29% O, and the highest one's 91% O."]}, "run_times": {"this_property": ["r²SCAN DFPT Γ-point phonons, permittivity and Born charges with their ground state (26 atoms, 45 k-points, further k-points of its own for the field's response): 76 s on 16 vCPUs (AMD EPYC)."]}}